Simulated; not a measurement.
{"formula": "HfRh4Zn2In", "space_group": "P4/mmm", "property": "phonon-limited electrical resistivity", "method": {"name": "Harmonic phonons and their coupling to the electrons by linear response in r²SCAN, without spin–orbit coupling, and then the Boltzmann equation, whose result our own script scales to the converged plasma energy", "program": "dft", "known_error": "In our tests it gave 0.35 to 1.6 times the measured resistivities of 37 compounds, and typically 0.85 times."}, "notes": ["The mesh of phonons stands for a supercell 13 Å wide. The electrons' smearing of 0.4 eV, with which the phonons were calculated, can hide a weak charge-density wave. For the sums over the Fermi surface, the phonons and their coupling were interpolated onto a much denser mesh.", "The resistivity that is given without an axis is the inverse of the conductivity's mean over directions, the mean free path is a mean too, and the plasma energy a root mean square.", "The mean free path isn't scaled to the converged plasma energy, and its convergence with the mesh for the Fermi surface wasn't checked. With an eighth of the points on the mesh for the Fermi surface, the resistivity comes out within 1%, and the wire's differs by under 1%. The full mesh's density of states is within 3% of the converged one. The phonons' own mesh wasn't refined. At q = (0.5, 0, 0), q = (0.5, 0, 0.5), q = (0.5, 0.5, 0) and q = (0.5, 0.5, 0.5) in the reciprocal axes of the cell that is given, where a distortion would double the primitive cell, the phonons are merely interpolated, so an instability there could be missed.", "In our tests on 20 superconductors, λ in r²SCAN was typically 1.5 times the value inferred from experiment."], "values": {"resistivity_300K_microohm_cm": 7.5, "resistivity_by_axis_300K_microohm_cm": {"a": 8.0, "c": 6.7}, "resistivity_rise_300K_percent_per_K": 0.36, "resistivity_77K_microohm_cm": 1.3, "resistivity_of_8nm_wire_along_best_of_three_axes_300K_microohm_cm": 21, "current_weighted_mean_free_path_300K_nm": 39, "drude_lifetime_300K_fs": 48, "electronic_thermal_conductivity_by_wiedemann_franz_300K_W_per_m_K": 97, "plasma_energy_eV": 3.7, "plasma_energy_by_axis_eV": {"a": 3.6, "c": 3.8}, "root_mean_square_fermi_speed_1e6_m_per_s": 0.65, "states_of_both_spins_at_fermi_level_per_eV_per_atom": 0.18, "electron_phonon_coupling_lambda": 0.09, "transport_electron_phonon_coupling": 0.09, "phonon_energy_below_which_half_of_the_transport_coupling_lies_meV": 16, "phonon_energy_below_which_half_of_the_resistivity_at_77K_lies_meV": 14}, "structure": {"cell": {"a": 4.375, "c": 6.26}, "sites": [["Hf", "1a", 0, 0, 0], ["Rh", "4i", 0, 0.5, 0.2498], ["Zn", "1b", 0, 0, 0.5], ["Zn", "1c", 0.5, 0.5, 0], ["In", "1d", 0.5, 0.5, 0.5]], "relaxed_in": "r²SCAN", "starting_structure": "a calculated one from the Open Quantum Materials Database"}, "ground_state": {"method": "r²SCAN", "program": "dft", "energy_above_hull_meV_per_atom": 0, "magnetic_order": "none"}, "notes_on_the_results": {"notes": ["In μΩ cm, the resistivity is 1207 times the transport coupling, λ_tr, over the square of the plasma energy in eV, times 0.96 for how fully 300 K excites the phonons, and times 0.94 for the rest: the current favours the states that scatter least, and the bands change within kT of the Fermi level. The rise with temperature and the value at 77 K are by Ziman's formula, which at 77 K lay 10 to 80% above the full Boltzmann equation in our tests.", "The wire is a square one along c, the best of three directions at right angles, whose walls scatter every electron diffusely. Wires in other directions may differ: in our two tests on cubic metals, they gave up to 7% more in NiAl, and about twice as much in ReO₃."]}, "run_times": {"this_property": ["r²SCAN single point, 2 runs (8 atoms): 6 s (72 k-points) and 14 s (720 k-points) on 4 vCPUs (Intel Xeon).", "r²SCAN relaxation (8 atoms, 288 k-points, 4 steps): 15 s on 4 vCPUs (Intel Xeon).", "r²SCAN DFPT electron–phonon coupling with its ground state, Boltzmann resistivity and Eliashberg equations (8 atoms, 486 k-points, 18-point q-mesh, 9,216-point fine k- and q-mesh): 12 min on 60 vCPUs (Intel Xeon).", "Together these used 12 vCPU-hours."]}}